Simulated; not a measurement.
{"formula": "BiPt2Te3", "space_group": "P-3m1", "property": "electric field gradients and quadrupole couplings", "method": {"name": "r²SCAN+rVV10", "program": "dft", "known_error": "These runs use's own PAW data, which differ from the ground state's."}, "notes": ["Spin–orbit coupling is left out, which can move the gradients at and beside Bi, Pt and Te. In our tests it moved some heavy elements' by next to nothing, and Bi's in Bi₂Se₃ by over half."], "caution": "Some of these results are doubtful; see the notes after them.", "values": {"sites": {"Bi": {"Vzz_1e21_V_per_m2": 23.8, "asymmetry": 0.0, "Vzz_axis": "along c", "isotope": "209Bi", "quadrupole_coupling_size_MHz": 243, "highest_NQR_line_MHz": 40.5}, "Pt1": {"Vzz_1e21_V_per_m2": 6.52, "asymmetry": 0.0}, "Pt2": {"Vzz_1e21_V_per_m2": 8.85, "asymmetry": 0.1}, "Te": {"Vzz_1e21_V_per_m2": -4.54, "asymmetry": 0.35}}}, "structure": {"cell": {"a": 8.132, "c": 5.318}, "sites": [["Bi", "2d", "1/3", "2/3", 0.2927], ["Pt", "1a", 0, 0, 0], ["Pt", "3e", 0.5, 0, 0], ["Te", "6i", 0.1708, 0.8292, 0.7532]], "relaxed_in": "r²SCAN+rVV10", "starting_structure": "a calculated one from the Alexandria database"}, "ground_state": {"method": "r²SCAN+rVV10", "program": "dft", "energy_above_hull_meV_per_atom": 4, "magnetic_order": "none"}, "notes_on_the_results": {"notes": ["The gradients are for atoms at rest. Vzz is the tensor's principal value of largest size. A coupling is the size of eQVzz/h, for the isotope's tabulated quadrupole moment Q (Stone, IAEA, INDC(NDS)-0833, 2021, and for Bi arXiv:2503.19488). A site's number counts its element's sites in the structure's order.", "By Löwdin's projections in the DFT code, Bi's p orbital along the axis of Vzz holds 0.97 electrons, and the two across it 1.07 each on average. These counts move charge from anions to cations, so they compare only between sites with like neighbours, and to about 0.03 electron. In our tests an imbalance of under 0.2 electron followed the gradient poorly.", "The gradient at Pt1 and Pt2 is what is left of large parts that cancel.", "At Pt1, Pt2 and Te, a coarser mesh of k-points may change the gradient by up to a quarter, or by 0.04 × 10²¹ V/m² where it is small.", "We haven't compared a gradient at Pt1 and Pt2 with measurement, so the known error doesn't cover it."]}, "run_times": {"this_property": ["r²SCAN+rVV10 single point with electric field gradients (12 atoms, 768 k-points): 2.1 min on 4 vCPUs (Intel Xeon).", "r²SCAN+rVV10 single point with electric field gradients on a coarser k-mesh as a check (12 atoms, 288 k-points): 23 s on 4 vCPUs (Intel Xeon).", "r²SCAN+rVV10 single point (12 atoms, 288 k-points): 14 s on 16 vCPUs (AMD EPYC).", "Together these used 14 vCPU-minutes."]}}